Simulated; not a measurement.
{"formula": "CaCo2Si2", "space_group": "I4/mmm", "property": "band gap", "method": {"name": "HSE06, without phonons or spin–orbit coupling", "program": "dft", "known_error": "In our tests HSE06 closed several narrow gaps, of up to 0.3 eV, and an optical one of 0.75 eV. A zero can also be false where the real crystal has a lower symmetry."}, "values": {"band_gap_eV": 0.0}, "structure": {"cell": {"a": 3.865, "c": 9.891}, "sites": [["Ca", "2a", 0, 0, 0], ["Co", "4d", 0, 0.5, 0.25], ["Si", "4e", 0, 0, 0.3663]], "relaxed_in": "r²SCAN", "starting_structure": "a calculated one from the Materials Project"}, "ground_state": {"method": "r²SCAN", "program": "dft", "energy_above_hull_meV_per_atom": 0, "band_gap_eV": 0.0, "magnetic_order": "none"}, "run_times": {"this_property": ["HSE06 single point with band energies (5 atoms, 243 k-points, bands at 6 k-points): 44 s on 16 vCPUs (AMD EPYC)."]}}